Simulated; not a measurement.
{"formula": "Fe2P", "space_group": "P-62m", "property": "magnetic moments under pressure", "method": {"name": "r²SCAN, from cells of slightly less and more volume with the shape and atoms relaxed, at 0 K", "program": "dft", "known_error": "In our tests of r²SCAN on three strongly magnetic metals, the net moment's fall with pressure was within 12% of the measured one in two of them, but three times too small in YFe₂, and in 29 crystals whose d ln m/d ln V was 1 or more, another meta-GGA found no magnetic order in half, and typically differed by a factor of two in the rest."}, "notes": ["The remaining notes are on the crystal's structure and ground state.", "A real form can lie above another if it is made at high pressure or temperature. DFT can also misrank two forms, as r²SCAN puts rutile above anatase, and hcp Co above bcc.", "r²SCAN puts the magnetic metals Cr, Fe and Co too low in energy beside many of their compounds, so one that has been made can seem unstable, most of all where that element is among its competing phases.", "A non-collinear magnetic order, of which none was calculated, may be lower.", "r²SCAN can give a metal moments that are too large, or that the real one lacks, and can choose the wrong order."], "caution": "The crystal's structure or ground state is in some doubt; see the notes after the results.", "values": {"log_moment_slope_with_log_volume": 0.62, "hydrostatic_bulk_modulus_GPa": 224}, "measured": ["The measured bulk modulus is 165 GPa, with its pressure derivative fixed at 4, at room temperature, by x-ray diffraction under pressure (Scott et al., High Pressure Research, 2008).", "A bulk modulus that is fitted to volumes under pressure depends on how fast the fit lets it rise with pressure, and can be off by several per cent. At room temperature it also tends to lie below its value at 0 K.", "Measured: bulk modulus 165 GPa (powder)."], "structure": {"cell": {"a": 5.783, "c": 3.403}, "sites": [["Fe", "3f", 0.413, 0, 0], ["Fe", "3g", 0.7429, 0, 0.5], ["P", "1a", 0, 0, 0], ["P", "2d", "1/3", "2/3", 0.5]], "relaxed_in": "r²SCAN", "starting_structure": "a measured one from the Crystallography Open Database"}, "ground_state": {"method": "r²SCAN", "program": "dft", "energy_above_hull_meV_per_atom": 19, "magnetic_order": "ferromagnetic"}, "notes_on_the_results": {"notes": ["With 2% less and more volume (steps of 0.02 in ln V), and the shape and atoms relaxed, in the same magnetic order, the pressure changes by +4.72 and −4.23 GPa, which is a bulk modulus of 224 GPa. Each 1% of volume changes a by 0.31% and c by 0.38%.", "The integral of the spin density's size, which is 1.19 μB per atom, changes by −1.09% when squeezed and by +1.37% when stretched, so d ln m/d ln V is 0.62. The net moment changes by −0.025 and +0.035 μB per formula unit.", "The remaining notes are on the crystal's structure and ground state.", "Another structure of this formula, one built by analogy with a form of Co₂P, in space group Pnma, lies 12 meV per atom below the crystal."]}, "run_times": {"this_property": ["r²SCAN relaxation in a fixed cell, 5 runs (9 atoms, 1,215 k-points, spin-polarised): from 20 s (1 step) to 34 s (3 steps) on 16 vCPUs (AMD EPYC), summing to 2.1 min."]}}